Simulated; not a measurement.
{"formula": "MgGeAs2", "space_group": "I-42d", "property": "point defect", "of": {"defect": "Ge on Mg's site"}, "method": {"name": "r²SCAN supercell at one k-point, searched from several starting structures in PBEsol, corrected for its size, and set against HSE06's band edges, with the energies of the states that are stable or nearly so from a larger supercell of 96 atoms", "program": "VASP 6.6.1, with our DFT code for the band edges and the permittivity, and pydefect 0.10.1 for the correction", "known_error": "This sort of defect wasn't checked systematically, but donors' levels deeper than 0.1 eV were 0.4 eV from measured ones on average, and anion vacancies' 0.6 eV; formation energies were 0.5 eV off for Schottky and Frenkel pairs, nearly all in halides, and a like calculation of neutral oxygen vacancies was 0.8 eV off; those tests had no larger supercell."}, "notes": ["Charges from +2 to −4 were calculated, in a supercell of 48 atoms whose images lie 10.9 Å apart. There, at one mean-value k-point, away from Γ, VASP relaxed 24 defect structures with PBEsol, and then, with r²SCAN, the best at each charge that the defect held. A relaxation stops, often at its first step in the second functional, once it is predicted to gain under 4 meV more in the first or 8 meV in the second, and that gain is counted. One that runs out of steps may have up to 50 meV left. The size correction (after Kumagai and Oba) uses a static permittivity of 11.9 to 12.5 by axis.", "The remaining notes are on the crystal's structure and ground state.", "The gap in r²SCAN is typically 20 to 30% too narrow, by our tests."], "caution": "Some of these results are doubtful; see the notes after them.", "structure": {"cell": {"a": 5.962, "c": 11.097}, "sites": [["Mg", "4a", 0, 0, 0], ["Ge", "4b", 0, 0, 0.5], ["As", "8d", 0.2752, 0.25, 0.125]], "relaxed_in": "r²SCAN", "starting_structure": "a calculated one from the Materials Project"}, "values": {"host_band_gap_eV": 1.51, "stable_charges": [2, 1, 0], "transition_levels": [{"charges": "+2/+1", "above_valence_band_eV": 0.76, "below_conduction_band_eV": 0.75}, {"charges": "+1/0", "above_valence_band_eV": 1.01, "below_conduction_band_eV": 0.5}], "formation_energy_with_fermi_level_at_valence_band_top_eV": {"+2": -0.29, "+1": 0.47, "0": 1.48, "-1": 3.29, "-2": 4.89, "-3": 6.8}, "formation_energy_with_fermi_level_in_mid_gap_eV": 1.22, "growth_for_these_energies": {"favours_the_defect": "most", "chemical_potentials_from_elements_at_0_K_eV": {"Ge": -0.05, "Mg": -1.27}, "in_equilibrium_with": ["the phases into which the crystal would decompose, in its place", "solid GeAs from the Materials Project"]}, "unpaired_electrons": {"+2": 0, "+1": 1, "0": 0}, "capture_of_a_carrier": {"charge_before": 1, "captures": "hole", "zero_phonon_line_eV": 0.76, "relaxation_energy_eV": 0.24, "mean_phonon_energy_meV": 22, "huang_rhys_factor": 11.0, "classical_barrier_to_nonradiative_capture_eV": 0.27, "emission_peak_if_radiative_eV": 0.52, "emission_width_at_300_K_eV": 0.27}}, "ground_state": {"method": "r²SCAN", "program": "our DFT code", "energy_above_hull_meV_per_atom": 8, "magnetic_order": "none"}, "notes_on_the_results": {"notes": ["Aligned by the mean electrostatic potential, HSE06's valence-band top lies 0.18 eV below r²SCAN's, and its conduction-band bottom 0.11 eV above r²SCAN's, whose gap is 1.21 eV with the supercell's settings. Unless it is said below, a deep level stays put while those edges move, so its depth changes by that edge's shift.", "With r²SCAN, VASP also relaxed the states that are stable or nearly so in a larger supercell, of 96 atoms whose images lie 13.8 Å apart, and corrected them likewise. That changed their energies by −0.02 eV at +2, +0.04 eV at +1, +0.11 eV at 0 and +0.08 eV at −1. The results include those changes, while the structures, the relaxation that follows a capture and any other state's energy are the first cell's. Counting from the valence-band top, the first cell alone gave (+2/+1) at 0.70 eV; (+1/0) at 0.94 eV.", "No negative state was found to be stable in the gap (though the crossing (0/−1) lies only 0.30 eV inside the conduction band).", "At a charge of +2, it has 4 As at 2.52 Å, where Mg had 4 As at 2.62 Å. At a charge of +1, with one unpaired electron and 53% of the atoms' spin on one Ge and two As, it has 4 As at 2.57 Å, where Mg had 4 As at 2.62 Å. At a charge of 0, it has 4 As at 2.55 to 2.61 Å, where Mg had 4 As at 2.62 Å, and lies 0.3 Å off the site.", "At a charge of −2 it or the atoms near it can rearrange, but the best such structure that was found misses being stable by 0.40 eV where it comes nearest: it has 4 As at 2.45 to 2.92 Å, where Mg had 4 As at 2.62 Å, and lies 1.1 Å off the site, and one As atom has moved 1.8 Å towards the defect's site.", "These energies put the crystal 8 meV per atom above its competing phases of other formulas, which is within the functional's error, so it is taken as level with them, which narrows the chemical potentials' range or fixes them.", "At a charge of +1 the defect can capture a hole from the valence-band top, which frees 0.76 eV. The atoms then move, by 3.2 amu^½ Å in mass-weighted distance, and give 0.24 eV to phonons, so the emission peaks at 0.52 eV. Of that relaxation, 0.04 eV is the correction for the cell's size, mostly for the ions' polarisation beyond it. The motion and its forces are only those within the cell. By the forces that set off that motion, the phonons' mean energy is 22 meV, and so the Huang–Rhys factor is 11. That makes the band 0.17 eV wide at half its height in the cold, and 0.27 eV at 300 K. The two states' parabolas cross 0.27 eV up, which is the classical barrier to capture without light. Any error in HSE06's gap passes into these energies. Stiff modes rule the phonons' mean energy, so the Huang–Rhys factor is a lower bound. In our tests in GaN, this method's emission peaks were 0.15 to 0.9 eV too low.", "At a charge of −4 at least one starting structure didn't settle, or rearranged the whole cell, and is left out.", "With the Fermi level at the valence-band top, the formation energy is 9.36 eV at a charge of −4. By these runs that charge is never stable, and in a larger cell the defect may not keep it.", "With the Fermi level less than 0.15 eV above the valence-band top its energy is below zero, so it would form until it had pushed the Fermi level back.", "At a charge of −1, where it isn't stable, the last carriers may be the band's own, which only so small a cell holds near the defect. Only the nearest neighbours are listed, so longer bonds may be left out."]}, "run_times": {"this_property": ["Our DFT code, r²SCAN single point (8 atoms, 75 k-points): 8 s on 4 vCPUs (AMD EPYC).", "Our DFT code, HSE06 single point with band energies (8 atoms, 75 k-points, bands at 5 k-points): 66 s on 16 vCPUs (AMD EPYC).", "Our DFT code, r²SCAN single point with band energies (8 atoms, 5×5×5 k-mesh, bands at 4 k-points): 11 s on 4 vCPUs (AMD EPYC).", "Our DFT code, r²SCAN DFPT Γ-point phonons, permittivity and Born charges with their ground state (8 atoms, 147 k-points, 8×8×8 k-mesh for the density and further k-points of its own for the field's response): 7.6 min on 4 vCPUs (Intel Xeon Platinum 8259CL).", "pydefect, finite-size charge corrections, 31 runs: 2 to 3 s each on 4 vCPUs, summing to 85 s.", "Its runs, timed or not, include those on the perfect crystal, and any on an element, but not those behind its hull of competing phases."]}}